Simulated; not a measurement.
{"formula": "Nb12Bi3Sb", "space_group": "Pmmm", "property": "electric field gradients and quadrupole couplings", "method": {"name": "r²SCAN", "program": "dft", "known_error": "In our tests on 74 crystals, 83 quadrupole couplings of various elements lay typically 10% from the measured ones, and within 25% four times in five, though small ones can be far off."}, "notes": ["Spin–orbit coupling is left out, which can move the gradients at and beside Bi and Sb. In our tests it moved some heavy elements' by next to nothing, and Bi's in Bi₂Se₃ by over half."], "caution": "Some of these results are doubtful; see the notes after them.", "values": {"sites": null}, "structure": {"cell": {"a": 5.335, "b": 5.335, "c": 10.673}, "sites": [["Nb", "2m", 0, 0.2498, 0], ["Nb", "2n", 0, 0.2529, 0.5], ["Nb", "2s", 0.5, 0, 0.1253], ["Nb", "2s", 0.5, 0, 0.3767], ["Nb", "4x", 0.2518, 0.5, 0.2531], ["Bi", "1f", 0.5, 0.5, 0], ["Bi", "2q", 0, 0, 0.2503], ["Sb", "1h", 0.5, 0.5, 0.5]], "relaxed_in": "r²SCAN", "starting_structure": "a guess, made by putting other elements into another crystal's structure, and relaxing or resizing it with learned potentials"}, "ground_state": {"method": "r²SCAN", "program": "dft", "energy_above_hull_meV_per_atom": 1, "magnetic_order": "none"}, "notes_on_the_results": {"notes": ["The gradients are for atoms at rest. Vzz is the tensor's principal value of largest size, in 10²¹ V/m², and η its asymmetry. C_Q is the size of eQVzz/h, for ²⁰⁹Bi, which has spin 9/2 and Q = −422 mb (arXiv:2503.19488). A site's number counts its element's sites in the structure's order. None is given as a value, since a gradient at Bi didn't settle.", "At Bi1, Vzz = +3.64 along c and η = 0.18, so ²⁰⁹Bi has C_Q = 37.1 MHz and its highest NQR line at 6.17 MHz.", "The gradient at Bi2 didn't settle, since its Vzz of about +0.06 changes by 0.04 on a coarser mesh of k-points.", "By Löwdin's projections, Bi1's p orbital along the axis of Vzz holds 1.14 electrons, and the two across it 1.15 each on average. These counts move charge from anions to cations, so they compare only between sites with like neighbours, and to about 0.03 electron. In our tests an imbalance of under 0.2 electron followed the gradient poorly.", "Vzz at other sites: Nb1 +0.45 (with η = 0.92, so of unsure sign), Nb2 −0.97, Nb3 −0.18, Nb4 −1.51, Nb5 −0.79, Sb −1.60. Vzz at Nb3 is unsure, since it changes much with the k-points.", "At another element's site that isn't called unsure, a coarser mesh of k-points may change the gradient by up to a quarter, or by 0.04 × 10²¹ V/m² where it is small."]}, "run_times": {"this_property": ["r²SCAN single point with electric field gradients, 2 runs (16 atoms, 800 eV cutoff): 49 s (294 k-points) and 63 s (600 k-points) on 16 vCPUs (AMD EPYC).", "r²SCAN single point (16 atoms, 294 k-points): 21 s on 16 vCPUs (AMD EPYC).", "Together these used 35 vCPU-minutes."]}}